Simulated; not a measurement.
{"formula": "PbSe2", "space_group": "Pa-3", "property": "point defect", "of": {"defect": "N on Se's site"}, "method": {"name": "HSE06 supercell at one k-point, with the atoms held where r²SCAN+rVV10 left them after a search in PBEsol, and corrected for its size", "program": "VASP 6.6.1, with our DFT code for the band gap and the permittivities, and pydefect 0.10.1 for the correction"}, "notes": ["Charges from +1 to −3 were calculated, in a supercell of 48 atoms whose images lie 12.4 Å apart. There, at one mean-value k-point, away from Γ, VASP relaxed 15 defect structures with PBEsol, and then, with r²SCAN+rVV10, the best at each charge that the defect held. A relaxation stops, often at its first step in the second functional, once it is predicted to gain under 4 meV more in the first or 8 meV in the second, and that gain is counted. One that runs out of steps may have up to 50 meV left. The size correction (after Kumagai and Oba) uses a static permittivity of 24.", "Only the nearest neighbours are listed, so longer bonds may be left out.", "The remaining notes are on the crystal's structure and ground state.", "The ground state's two gaps alone don't show whether spin–orbit coupling has inverted the bands.", "Without spin–orbit coupling, the gap in r²SCAN+rVV10 of a compound of Pb, Bi or Po can be far wider than the real one, as it is in PbTe and Bi₂Te₃.", "With spin–orbit coupling a gap in r²SCAN+rVV10 is usually too narrow, unless the bands are inverted, so it needn't be nearer the real one than the gap without."], "caution": "Some of these results are doubtful; see the notes after them.", "values": {"host_band_gap_eV": 0.92, "stable_charges": null, "transition_levels": [{"charges": "0/-1", "above_valence_band_eV": null, "below_conduction_band_eV": null}, {"charges": "-1/-3", "above_valence_band_eV": null, "below_conduction_band_eV": null}]}, "structure": {"cell": {"a": 7.179}, "sites": [["Pb", "4a", 0, 0, 0], ["Se", "8c", 0.4048, 0.4048, 0.4048]], "relaxed_in": "r²SCAN+rVV10", "starting_structure": "a calculated one from the Open Quantum Materials Database"}, "ground_state": {"method": "r²SCAN+rVV10", "program": "our DFT code", "energy_above_hull_meV_per_atom": 67, "magnetic_order": "none"}, "repeats": [{"of": "the study of a defect in HSE06", "report": ["Where the record gives no value, any figure that this repeat has for it isn't a value either.", "Our DFT code repeated one HSE06 run for each charge that counts, on the structure that was picked from VASP's runs, with its own PAW files. Counting from the valence-band top, it has (0/−1) shallow, under 0.01 eV from the valence-band top by a hydrogen-like model (shallow, under 0.01 eV from the valence-band top by a hydrogen-like model); (−1/−3) at 0.06 eV (0.07 eV). VASP's values are in brackets. Any hydrogen-like estimate comes from our DFT code's own mass. The gap, the step from the supercell's k-point to the true valence-band top and the permittivity weren't repeated. Our DFT code's orbitals weren't examined, so VASP's runs decide which states count. A shallow level is a hydrogen-like estimate, and the search for a deeper state wasn't repeated.", "VASP finds no donor level, and the states that our DFT code repeated give none."], "run_times": {"this_calculation": ["Our DFT code, HSE06 single point, 3 runs (48 atoms, 1 k-point): from 66 s to 72 s (charged cell) on 16 vCPUs (AMD EPYC), summing to 3.5 min.", "pydefect, finite-size charge corrections, 2 runs: 3 s each on 4 vCPUs (AMD EPYC).", "Our DFT code, r²SCAN+rVV10 single point with band energies (12 atoms, 54 k-points, bands at 26 k-points): 20 s on 4 vCPUs (AMD EPYC).", "Together these used 57 vCPU-minutes."]}}], "notes_on_the_results": {"notes": ["VASP then ran HSE06 on three of the defect's structures and on the perfect cell, with the atoms held. Those are the states that were stable in r²SCAN or might become so, and the hybrid hasn't tested any other charge. The valence-band top is the perfect cell's highest level, moved by r²SCAN's step from its k-point to the true top, and the gap of 0.9 eV is HSE06's by our DFT code. These values leave out spin–orbit coupling, which narrows the ground state's gap by 0.44 eV.", "A carrier that is widely spread in r²SCAN isn't shown to be localised in the hybrid. In so small a cell its exchange with itself and the size correction then make its level too deep, so that isn't settled. In our tests such acceptors came out 0.15 to 0.35 eV deeper than measured.", "As the Fermi level rises through the gap, the defect's charge seems to go from 0 to −1, then −3. (0/−1) is shallow: no deeper state of its hole was found, and a hydrogen-like model with a calculated band mass of 0.27 free-electron masses binds it by under 0.01 eV. (−1/−3) isn't settled, and came out 0.07 eV above the valence-band top and 0.85 eV below the conduction-band bottom. It takes more than one electron at once, but there the charge −2 lies 0.02 eV higher by a hydrogen-like estimate, so near that a negative U isn't shown. No positive state was found to be stable in the gap.", "Counting from the valence-band top, the study from r²SCAN+rVV10's energies, in the same gap, has (0/−1) shallow, under 0.01 eV from the valence-band top by a hydrogen-like model; (−1/−2) shallow, about 0.025 eV from the valence-band top by a hydrogen-like model; (−2/−3) shallow, about 0.055 eV from the valence-band top by a hydrogen-like model.", "At a charge of −1, it has 1 Se at 1.92 Å, where Se had 1 Se at 2.37 Å. At a charge of −3, it has 1 Se at 1.93 Å, where Se had 1 Se at 2.37 Å, and lies 0.3 Å off the site, and one Pb atom has moved 1.1 Å towards the defect's site.", "In HSE06 some of the charge is in a band at a charge of −2, so that state is left out.", "At a charge of −3 at least one starting structure didn't settle, or rearranged the whole cell, and is left out.", "The remaining notes are on the crystal's structure and ground state.", "Another structure of this formula, one from the Materials Project in space group I4/mcm, lies 37 meV per atom below the crystal."], "on_the_method": {"known_error": "Only two deep acceptors' levels were checked, which were 0.06 and 0.13 eV deeper than measured."}}, "run_times": {"this_property": ["Our DFT code, r²SCAN single point, 2 runs (12 atoms): 8 s (32 k-points) and 10 s (108 k-points) on 4 vCPUs (AMD EPYC).", "Our DFT code, r²SCAN single point with band energies, 3 runs (12 atoms, 54 k-points): from 10 s (bands at 7 k-points) to 17 s (bands at 36 k-points) on 4 vCPUs (AMD EPYC), summing to 40 s.", "Our DFT code, HSE06 single point with band energies (12 atoms, 54 k-points, bands at 2 k-points): 82 s on 16 vCPUs (AMD EPYC).", "Our DFT code, r²SCAN single point with band energies (12 atoms, 54 k-points, bands at 4 k-points): 8 s on 4 vCPUs (AMD EPYC).", "Our DFT code, r²SCAN DFPT Γ-point phonons, permittivity and Born charges with their ground state (12 atoms, 54 k-points, 6×6×6 k-mesh for the density and further k-points of its own for the field's response): 64 s on 16 vCPUs (AMD EPYC).", "pydefect, finite-size charge corrections, 18 runs: 1 to 3 s each on 4 vCPUs, summing to 41 s.", "Its runs, timed or not, include those on the perfect crystal, and the semilocal search for the defect's structures."]}}